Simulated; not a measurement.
{"formula": "Mg3Mn4O7", "space_group": "Immm", "property": "electric field gradients and quadrupole couplings", "method": {"name": "r²SCAN+U (U = 1.7 eV on Mn)", "program": "dft", "known_error": "In our tests on 74 crystals, none a known magnet or with a U, 83 quadrupole couplings lay typically 10% from the measured ones, but small ones can be far off, and in four salts with nearly degenerate d orbitals Fe's Mössbauer splittings were mostly 1.6 to 3 times too large."}, "notes": ["The gradients are for atoms at rest. Vzz is the tensor's principal value of largest size. A coupling is the size of eQVzz/h, for the isotope's tabulated quadrupole moment Q (Stone, IAEA, INDC(NDS)-0833, 2021). A site's number counts its element's sites in the structure's order.", "The gradients are those of the magnetic state, whose order, uneven filling of the orbitals or slight distortion can give a site a gradient or an asymmetry that the structure's symmetry forbids. Where it makes a site's atoms differ, the largest is given. An NQR line leaves out the hyperfine field of that order, which would split it.", "The remaining notes are on the crystal's structure and ground state.", "In our tests on oxides of divalent Mn or Ni, the gap in r²SCAN with a U was mostly too narrow, by up to 1.8 eV.", "r²SCAN+U can choose the wrong magnetic order, or give one to a crystal that really has none."], "caution": "Some of these results are doubtful; see the notes after them.", "structure": {"cell": {"a": 3.059, "b": 4.356, "c": 21.646}, "sites": [["Mg", "2a", 0, 0, 0], ["Mg", "4i", 0, 0, 0.1412], ["Mn", "4i", 0, 0, 0.2851], ["Mn", "4i", 0, 0, 0.4286], ["O", "2d", 0.5, 0, 0.5], ["O", "4j", 0.5, 0, 0.0703], ["O", "4j", 0.5, 0, 0.2085], ["O", "4j", 0.5, 0, 0.3565]], "relaxed_in": "r²SCAN+U (U = 1.7 eV on Mn)", "starting_structure": "a calculated one from the Materials Project"}, "values": {"sites": {"Mg1": {"Vzz_1e21_V_per_m2": 0.24, "asymmetry": 0.31, "isotope": "25Mg", "quadrupole_coupling_size_MHz": 1.18, "highest_NQR_line_MHz": 0.347}, "Mg2": {"Vzz_1e21_V_per_m2": 0.42, "asymmetry": 0.52, "isotope": "25Mg", "quadrupole_coupling_size_MHz": 2.02, "highest_NQR_line_MHz": 0.579}, "Mn1": {"Vzz_1e21_V_per_m2": 0.97, "asymmetry": 0.88, "Vzz_axis": "along a", "isotope": "55Mn", "quadrupole_coupling_size_MHz": 7.77, "highest_NQR_line_MHz": 2.1}, "Mn2": {"Vzz_1e21_V_per_m2": 0.33, "asymmetry": 0.12, "Vzz_axis": "at 46° to its shortest bond (to O)", "isotope": "55Mn", "quadrupole_coupling_size_MHz": 2.59, "highest_NQR_line_MHz": 0.776}, "O1": {"Vzz_1e21_V_per_m2": -0.74, "asymmetry": 0.79, "isotope": "17O", "quadrupole_coupling_size_MHz": 0.458, "highest_NQR_line_MHz": 0.125}, "O2": {"Vzz_1e21_V_per_m2": 0.88, "asymmetry": 0.63, "isotope": "17O", "quadrupole_coupling_size_MHz": 0.547, "highest_NQR_line_MHz": 0.154}, "O3": {"Vzz_1e21_V_per_m2": 0.66, "asymmetry": 0.63, "isotope": "17O", "quadrupole_coupling_size_MHz": 0.41, "highest_NQR_line_MHz": 0.115}, "O4": {"Vzz_1e21_V_per_m2": -1.08, "asymmetry": 0.98, "isotope": "17O", "quadrupole_coupling_size_MHz": 0.668, "highest_NQR_line_MHz": 0.177}}}, "ground_state": {"method": "r²SCAN+U", "program": "dft", "energy_above_hull_meV_per_atom": 27, "magnetic_order": "antiferromagnetic"}, "notes_on_the_results": {"notes": ["By Löwdin's projections, Mn1's d orbitals hold 5.29 electrons, and dxy + dx²−y² − (dxz + dyz)/2 − dz² is +0.01, with z along the axis of Vzz; Mn2's d orbitals hold 5.30 electrons, and dxy + dx²−y² − (dxz + dyz)/2 − dz² is +0.01, with z along the axis of Vzz. These counts move charge from anions to cations, so they compare only between sites with like neighbours, and to about 0.03 electron. A positive imbalance makes Vzz more positive, but uneven p orbitals, which aren't counted, often outweigh it.", "Where the asymmetry is near 1, Vzz's sign and axis say little."]}, "run_times": {"this_property": ["r²SCAN+U single point with electric field gradients (28 atoms, 162 k-points, spin-polarised): 25 s on 16 vCPUs (AMD EPYC).", "r²SCAN+U single point (28 atoms, 162 k-points, spin-polarised): 34 s on 16 vCPUs (AMD EPYC).", "Together these used 16 vCPU-minutes."]}}